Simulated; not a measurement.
{"formula": "Bi2MgPtO6", "space_group": "P2_1/c", "property": "orbital make-up of the electronic states", "method": {"name": "r²SCAN, with Löwdin's projections of the states", "program": "our DFT code", "known_error": "In our tests on 61 crystals, our DFT code and VASP agreed within 0.05 eV on a centre and 1 point on a share nine times in ten, but another choice of orbitals often changes a share by 10 to 60% of itself, and typically moves a centre by 0.1 eV, or by 0.3 for an early metal's d and 0.7 for a metal's p."}, "notes": ["Our DFT code projects the states on free atoms' orbitals, made orthogonal by Löwdin's method, and our own script averages over energy, so counts and shares are approximate.", "A shell's centre is the mean energy of the middle 80% of its filled states, over all its element's atoms, and its marks are the means around their 10% and 90% points. Its count includes its share of the bonds, so a formally empty shell has one too.", "What a shell has below the lowest energy that is counted, as in the 2s bands of N, O and F, is left out, so its count can be short.", "Energies are from the valence-band top, and states are counted down to −12 eV, or −17 for Bi 6s. A shell may have gaps between its marks, so its centre is a mean and needn't be a level. Weight in a distant band can pull a mark far out, and the centre too.", "The shares of the highest filled and the lowest empty state are means over any states that are degenerate with them. Those within 0.3 eV can differ, since a flatter band nearby can outweigh that state.", "The rest of the states lies in shells that aren't named, such as most elements' outer s, or in no orbital, as between the atoms. Most metals' empty p shells aren't projected on, so their neighbours' counts and shares take in part of that weight.", "These states are calculated without spin–orbit coupling, which would split Bi 6p and Pt 5d.", "The remaining notes are on the crystal's structure and ground state.", "In our tests on compounds of Rh, Ir, Pd, Pt or Au with oxygen or a halogen, the gap in r²SCAN was typically 30 to 50% narrower than HSE06's, which may itself be too wide.", "With spin–orbit coupling a gap in r²SCAN is usually too narrow, so it needn't be nearer the real one than the gap without."], "structure": {"cell": {"a": 5.541, "b": 5.76, "c": 9.509, "beta": 123.99}, "sites": [["Bi", "4e", 0.2332, 0.0658, 0.7281], ["Mg", "2a", 0, 0, 0], ["Pt", "2d", 0.5, 0, 0.5], ["O", "4e", 0.1632, 0.0387, 0.2563], ["O", "4e", 0.2076, 0.6806, 0.0215], ["O", "4e", 0.3447, 0.2259, 0.0615]], "relaxed_in": "r²SCAN", "starting_structure": "a calculated one from the Alexandria database"}, "values": {"filled_shells": {"Bi 6s": {"electrons_per_atom": 1.8, "centre_eV": -8.95, "lower_mark_eV": -10.6, "upper_mark_eV": -1.7}, "Bi 6p": {"electrons_per_atom": 1.3, "centre_eV": -4.21, "lower_mark_eV": -6.5, "upper_mark_eV": -1.3}, "Pt 5d": {"electrons_per_atom": 7.6, "centre_eV": -3.97, "lower_mark_eV": -6.7, "upper_mark_eV": -0.7}, "O 2p": {"electrons_per_atom": 5.0, "centre_eV": -3.54, "lower_mark_eV": -6.5, "upper_mark_eV": -1.1}}, "shares_within_0.3_eV_of_the_valence_band_top_percent": {"O 2p": 62, "Pt 5d": 25, "Bi 6s": 8, "Bi 6p": 3, "the rest": 2}, "shares_within_0.3_eV_of_the_conduction_band_bottom_percent": {"Pt 5d": 38, "O 2p": 27, "Bi 6p": 16, "the rest": 18}, "shares_of_the_highest_filled_state_percent": {"O 2p": 64, "Pt 5d": 23, "Bi 6s": 8, "Bi 6p": 2, "the rest": 2}, "shares_of_the_lowest_empty_state_percent": {"Pt 5d": 37, "O 2p": 24, "Bi 6p": 19, "the rest": 20}}, "ground_state": {"method": "r²SCAN", "program": "our DFT code", "energy_above_hull_meV_per_atom": 20, "magnetic_order": "none"}, "run_times": {"this_property": ["Our DFT code, r²SCAN single point with density of states (20 atoms, 100 k-points, 700-point k-mesh for the density of states): 43 s on 16 vCPUs (AMD EPYC)."]}}